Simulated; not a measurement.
{"formula": "Fr2CuCl5", "space_group": "I4mm", "property": "spin–orbit splittings at the band edges", "method": {"name": "r²SCAN with spin–orbit coupling", "program": "dft", "known_error": "In our tests on 11 semiconductors with no atom heavier than tellurium, r²SCAN's split-off energies were typically 5% under the measured ones (in Carrier and Wei, arXiv:cond-mat/0403409), while its gaps are usually too narrow, and its spin splittings have had only one test against measurement (Sakano et al., arXiv:1205.3005)."}, "notes": ["The bands, and so the gap, were made self-consistent with spin–orbit coupling, with no atom moved.", "Coordinates of k are in the reciprocal axes of the conventional cell.", "The remaining notes are on the crystal's structure and ground state.", "Nearly all the compounds of Fr from which the hull is built are copies of like elements' compounds, so a missing competing phase is likelier than usual.", "r²SCAN binds monovalent Cu in halides too weakly against divalent Cu and the metal, by 0.3 to 0.5 eV for each Cu atom in our tests against measurement. So it makes the real CuCl, CuBr and CuI unstable, and halides with less Cu too stable."], "caution": "Some of these results are doubtful; see the notes after them.", "values": {"r²SCAN_gap_without_the_coupling_eV": 0.37, "r²SCAN_gap_with_the_coupling_eV": 0.35, "valence_top_at": "near k = (0.02, 0.02, 0)", "conduction_bottom_at": "near k = (0.5, 0.48, 0.48)", "valence_spin_splitting_meV": 3, "valence_spin_splitting_coefficient_α_eV_Å": 0.05, "conduction_spin_splitting_meV": 1}, "structure": {"cell": {"a": 7.157, "c": 10.221}, "sites": [["Fr", "4b", 0, 0.5, 0], ["Cu", "2a", 0, 0, 0.2258], ["Cl", "2a", 0, 0, 0.9706], ["Cl", "8c", 0.2168, 0.2168, 0.2525]], "relaxed_in": "r²SCAN+rVV10", "starting_structure": "a guess, made by putting other elements into another crystal's structure, with its cell estimated from like compounds, by learned potentials and a fit to DFT's volumes"}, "ground_state": {"method": "r²SCAN+rVV10", "program": "dft", "energy_above_hull_meV_per_atom": 40, "magnetic_order": "none"}, "notes_on_the_results": {"notes": ["r²SCAN's gap with the coupling, 0.35 eV, is well under HSE06's with spin–orbit coupling, 1.04, which can make the spin splittings many times too large.", "Without the coupling, neither edge is a threefold level that lies clear of the other bands, so no split-off energy is given.", "Spins at the valence edge: the band's two branches lie 2.8 meV apart. The edge lies 0.026 Å⁻¹ from Γ, where time reversal makes them meet, and under 1 meV higher than the band there. Near Γ they part by 2αk, with a linear coefficient α of 0.05 eV Å across [0 0 1] and next to nothing along it. The spins circle round the point at right angles to k, in Rashba's pattern. Their component along any one axis makes up at most 50% of their squared length, with each direction of k weighted by its splitting squared. Rashba's pattern makes up 100% of the spins' squared length, with the same weights.", "Spins at the conduction edge: the band's two branches lie within 1 meV of each other. The edge is a valley away from the k-points at which time reversal makes them meet, so it has no linear coefficient.", "The remaining notes are on the crystal's structure and ground state.", "In r²SCAN+rVV10, a gap as narrow as this crystal's is often half the real one, or less."]}, "run_times": {"this_property": ["r²SCAN single point, 2 runs (8 atoms): 16 s (144 k-points) and 19 s (75 k-points) on 4 vCPUs (Intel Xeon).", "r²SCAN single point with band energies, 2 runs (8 atoms, 5×5×5 k-mesh): 41 s (bands at 61 k-points) and 42 s (bands at 16 k-points) on 4 vCPUs (Intel Xeon).", "r²SCAN+SOC single point with band energies (8 atoms, 75 k-points, with a search for the band edges over many further k-points): 2.2 min on 16 vCPUs (Intel Xeon).", "Together these used 43 vCPU-minutes."]}}